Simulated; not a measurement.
{"formula": "Y2OBr3", "space_group": "C2/m", "property": "relaxed structure and formation energy", "method": {"name": "r²SCAN+rVV10", "program": "dft", "known_error": "On layered crystals in our tests, it missed measured formation enthalpies by 0.08 eV per atom and volumes by 1.9% on average. Its competing phases and elements may have used any of our builds. Put on one zero, their energies agreed within 0.13 meV per atom in nine of ten, but about one magnetic run in fifty ended in another state."}, "notes": ["The hull is built from a list of measured and predicted phases of these elements, in the same method. Most of those were relaxed by a learned potential and then loosely by DFT, which in a few left the potential's cell as it was.", "In our tests the cohesive energies of 22 transition metals missed by 0.4 eV per atom on average, and a compound carries its elements' errors in proportion.", "A label such as Y1 counts that element's sites, in the structure's order.", "The formation energy is relative to hcp Y (ferromagnetic in r²SCAN+rVV10, unlike the real metal; the moments lower that metal by about 40 meV per Y atom), O₂ molecules and solid Br₂.", "Our list of phases has no other structure of this formula, so none was compared.", "The gap of a halide in r²SCAN+rVV10 is typically 25 to 35% too narrow, by our tests."], "values": {"formation_energy_eV_per_atom": -2.593, "energy_above_hull_meV_per_atom": 11, "cohesive_energy_eV_per_atom": 5.26, "band_gap_eV": 1.11, "gap_is_direct": false, "least_direct_gap_eV": 1.22, "density_g_per_cm3": 4.78, "volume_Å3_per_atom": 25.11, "magnetic_order": "none", "dimensions_of_bonding": 2, "is_polar": false, "nearest_neighbours_Å": {"Y–O": 2.22, "Y–Br": 2.89}, "neighbours": {"Y1": "2 O at 2.26 and 2.27 Å (90° apart), 5 Br (2 at 2.92, 2 at 2.93 and 1 at 3.75 Å) and 5 Y (1 at 3.19, 2 at 3.63 and 2 at 3.70 Å)", "Y2": "2 O at 2.22 Å (123° apart) and 5 Br at 2.89 to 3.00 Å", "O": "4 Y (2 at 2.22, 1 at 2.26 and 1 at 2.27 Å)", "Br1": "3 Y (1 at 2.98 and 2 at 3.00 Å)", "Br2": "4 Y (1 at 2.91, 2 at 2.92 and 1 at 3.75 Å)", "Br3": "3 Y (1 at 2.89 and 2 at 2.93 Å)"}, "lowest_mixture_of_other_formulas": [{"formula": "YBr2", "space_group": "P6_3/mmc", "share_of_atoms": 0.5, "formation_energy_eV_per_atom": -1.941, "structure_is_by_analogy": true}, {"formula": "YOBr", "space_group": "P4/nmm", "share_of_atoms": 0.5, "formation_energy_eV_per_atom": -3.268, "structure_is_from": "the Materials Project"}], "energy_above_that_mixture_meV_per_atom": 11}, "structure": {"cell": {"a": 16.691, "b": 3.913, "c": 10.774, "beta": 121.07}, "sites": [["Y", "4i", 0.0772, 0, 0.455], ["Y", "4i", 0.3694, 0, 0.2197], ["O", "4i", 0.0809, 0, 0.6683], ["Br", "4i", 0.1635, 0, 0.0137], ["Br", "4i", 0.2749, 0, 0.3838], ["Br", "4i", 0.4536, 0, 0.7677]], "relaxed_in": "r²SCAN+rVV10", "before_relaxation": {"source": "a calculated one from the Alexandria database", "space_group": "C2/m", "cell": {"a": 18.803, "b": 3.949, "c": 11.593, "beta": 126.04}, "sites": [["Y", "4i", 0.0683, 0, 0.4595], ["Y", "4i", 0.3676, 0, 0.2214], ["O", "4i", 0.0813, 0, 0.6671], ["Br", "4i", 0.1722, 0, 0.0093], ["Br", "4i", 0.2891, 0, 0.3821], ["Br", "4i", 0.4695, 0, 0.7587]]}}, "notes_on_the_results": {"notes": ["DFT reaches this structure both by itself and after a learned potential has taken the relaxation's first steps. No distortion of lower symmetry was looked for, except any that an order of spins or orbitals brings, so the crystal may be unstable against one.", "Through its 2 O and 5 Br, Y1 shares edges with 9 Y, and a corner with 1 Y. Through its 2 O and 5 Br, Y2 shares edges with 8 Y, and a corner with 1 Y.", "The strongest bonds, judged by their lengths, form layers, and the shortest contact between those is Br–Br at 3.60 Å.", "No moments survive from a start with parallel spins.", "The band gap is indirect, from a point near k = (0, 0.49, 0) to Γ. The least direct gap lies at the zone-boundary point k = (0, 0, 0.5). Here k is in the reciprocal axes of the conventional cell."]}, "run_times": {"relaxation_and_ground_state": ["The learned potential PET-MAD, first guess at the structure, which DFT may not use (12 atoms): 15 s on 4 vCPUs (Intel Xeon).", "r²SCAN+rVV10 single point, 2 runs (12 atoms, spin-polarised): 17 s (36 k-points) and 18 s (24 k-points) on 4 vCPUs (AMD EPYC).", "r²SCAN+rVV10 relaxation, 3 runs (12 atoms): from 9 s (24 k-points, 6 steps) to 13 s (81 k-points, 7 steps) on 16 vCPUs (AMD EPYC), summing to 31 s.", "r²SCAN+rVV10 relaxation (12 atoms, 20 k-points, 4 steps): 28 s on 4 vCPUs (Intel Xeon).", "r²SCAN+rVV10 single point with band energies (12 atoms, 36 k-points, bands at 60 k-points): 7 s on 16 vCPUs (AMD EPYC).", "r²SCAN+rVV10 single point with band energies (12 atoms, 36 k-points, bands at 19 k-points): 9 s on 4 vCPUs (Intel Xeon).", "Together these used 16 vCPU-minutes."]}}